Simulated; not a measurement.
{"formula": "PbTcF6", "space_group": "C2/m", "property": "relaxed structure and formation energy", "method": {"name": "r²SCAN", "program": "dft", "known_error": "On oxides and halides in our tests, it missed measured formation enthalpies by 0.07 eV per atom and volumes by 1% on average. Its competing phases and elements may have used any of our builds. Put on one zero, their energies agreed within 0.13 meV per atom in nine of ten, but about one magnetic run in fifty ended in another state."}, "notes": ["A learned potential took the relaxation's first steps, and DFT finished it. No distortion of lower symmetry was looked for, except any that an order of spins or orbitals brings, so the crystal may be unstable against one.", "The values with spin–orbit coupling rest on a further run, with no atom moved and the spins started along c. All the others leave it out. In our tests on four compounds of Pb, formation energies lay 0.12 eV per atom below measured enthalpies on average without the coupling, and 0.03 below with it.", "The hull is built from a list of measured and predicted phases of these elements, in the same method. Most of those were relaxed by a learned potential and then loosely by DFT, which in a few left the potential's cell as it was.", "In our tests the cohesive energies of 22 transition metals missed by 0.4 eV per atom on average, and a compound carries its elements' errors in proportion.", "Without spin–orbit coupling, which lowers free atoms of Tl, Pb, Bi and Po, the cohesive energy is too high.", "The density takes Tc's mass number as 98.", "A label such as F1 counts that element's sites, in the structure's order.", "The formation energy is relative to fcc Pb, hcp Tc and F₂ molecules.", "Our list of phases has no other structure of this formula, so none was compared.", "Technetium has no stable isotope, so this crystal is radioactive.", "Its gap is called direct or indirect in the zone of the magnetic cell, which is twice as large as the crystal's primitive cell and folds its bands.", "With spin–orbit coupling a gap in r²SCAN is usually too narrow, so it needn't be nearer the real one than the gap without.", "r²SCAN can choose the wrong magnetic order, or give one to a crystal that really has none."], "caution": "Some of these results are doubtful; see the notes after them.", "structure": {"cell": {"a": 9.702, "b": 6.224, "c": 5.819, "beta": 122.89}, "sites": [["Pb", "2a", 0, 0, 0], ["Tc", "2d", 0, 0.5, 0.5], ["F", "4i", 0.278, 0, 0.4206], ["F", "8j", 0.0644, 0.28, 0.7769]], "relaxed_in": "r²SCAN", "before_relaxation": {"source": "a calculated one from the Alexandria database", "space_group": "C2/m", "cell": {"a": 9.459, "b": 6.379, "c": 5.775, "beta": 120.8}, "sites": [["Pb", "2a", 0, 0, 0], ["Tc", "2d", 0, 0.5, 0.5], ["F", "4i", 0.2729, 0, 0.4272], ["F", "8j", 0.0657, 0.2825, 0.7786]]}}, "values": {"formation_energy_eV_per_atom": -2.514, "energy_above_hull_meV_per_atom": 0, "cohesive_energy_eV_per_atom": 4.31, "band_gap_eV": 2.83, "gap_is_direct": false, "least_direct_gap_eV": 2.85, "density_g_per_cm3": 4.72, "volume_Å3_per_atom": 18.44, "magnetic_order": "antiferromagnetic", "kind_of_order_is_decided_in_this_method": true, "net_moment_μB_per_formula_unit": 0.0, "formation_energy_with_spin_orbit_eV_per_atom": -2.463, "band_gap_with_spin_orbit_eV": 2.68, "dimensions_of_bonding": 3, "is_polar": false, "nearest_neighbours_Å": {"Tc–F": 1.94, "Pb–F": 2.45}, "neighbours": {"Pb": "6 F (4 at 2.45 and 2 at 2.47 Å) [PbF₆ octahedron, angles 86 to 94°]", "Tc": "6 F at 1.94 Å [TcF₆ octahedron]", "F1": "1 Tc at 1.94 Å and 1 Pb at 2.47 Å (Tc–F–Pb 135°)", "F2": "1 Tc at 1.94 Å and 1 Pb at 2.45 Å (Tc–F–Pb 152°)"}, "lowest_mixture_of_other_formulas": [{"formula": "Pb2TcF8", "space_group": "C2/m", "share_of_atoms": 0.688, "formation_energy_eV_per_atom": -2.547, "structure_is_from": "Alexandria"}, {"formula": "TcF4", "space_group": "Fdd2", "share_of_atoms": 0.312, "formation_energy_eV_per_atom": -2.376, "structure_is_from": "our own calculations"}], "energy_above_that_mixture_meV_per_atom": -20}, "notes_on_the_results": {"notes": ["The lowest orders that were compared lie within 1 meV per magnetic atom of each other, so in this method the crystal would order only below about 10 K, if at all, unless other pairs of spins couple more strongly.", "Through its 6 F, Pb shares corners with 6 Tc. Through its 6 F, Tc shares corners with 6 Pb.", "Without a U, the gap in r²SCAN of a compound with moments on an open d shell can be several times too narrow."]}, "run_times": {"relaxation_and_ground_state": ["The learned potential PET-MAD, first guess at the structure, which DFT may not use (8 atoms): 12 s on 4 vCPUs (Intel Xeon).", "r²SCAN single point, 10 runs: from 4 s (8 atoms, 48 k-points, light settings) to 12 s (16 atoms, 24 k-points, spin-polarised, light settings) on 4 vCPUs, summing to 73 s.", "r²SCAN single point, 3 runs (spin-polarised): from 6 s (8 atoms, 294 k-points) to 9 s (16 atoms, 147 k-points) on 16 vCPUs (AMD EPYC), summing to 23 s.", "r²SCAN relaxation (8 atoms, 4×4×4 k-mesh, spin-polarised, 9 steps): 12 s on 16 vCPUs (AMD EPYC).", "r²SCAN single point with band energies, 2 runs (16 atoms, 147 k-points, spin-polarised): 18 s (bands at 60 k-points) and 24 s (bands at 87 k-points) on 16 vCPUs (AMD EPYC).", "r²SCAN single point with band energies (16 atoms, 24 k-points, bands at 8 k-points, spin-polarised): 13 s on 4 vCPUs (AMD EPYC).", "r²SCAN+SOC single point with band energies, 2 runs (16 atoms, 24 k-points): 13 s (bands at 8 k-points) and 15 s (with a search for the band edges over many further k-points) on 16 vCPUs.", "Together these used 35 vCPU-minutes."]}}